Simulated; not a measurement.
{"formula": "C6H14O6", "space_group": "P2_1", "property": "orbital make-up of the electronic states", "method": {"name": "r²SCAN+rVV10, with Löwdin's projections of the states", "program": "our DFT code", "known_error": "In our tests on 61 crystals, our DFT code and VASP agreed within 0.05 eV on a centre and 1 point on a share nine times in ten, but another choice of orbitals often changes a share by 10 to 60% of itself, and typically moves a centre by 0.1 eV, or by 0.3 for an early metal's d and 0.7 for a metal's p."}, "notes": ["Our DFT code projects the states on free atoms' orbitals, made orthogonal by Löwdin's method, and our own script averages over energy, so counts and shares are approximate.", "A shell's centre is the mean energy of the middle 80% of its filled states, over all its element's atoms, and its marks are the means around their 10% and 90% points. Its count includes its share of the bonds, so a formally empty shell has one too.", "What a shell has below the lowest energy that is counted, as in the 2s bands of N, O and F, is left out, so its count can be short.", "Energies are from the valence-band top, and states are counted down to −12 eV. A shell may have gaps between its marks, so its centre is a mean and needn't be a level. Weight in a distant band can pull a mark far out, and the centre too.", "The shares of the highest filled and the lowest empty state are means over any states that are degenerate with them. Those within 0.3 eV can differ, since a flatter band nearby can outweigh that state.", "The rest of the states lies in shells that aren't named, such as most elements' outer s, or in no orbital, as between the atoms.", "The remaining notes are on the crystal's structure and ground state.", "In a crystal of molecules, the gap in r²SCAN+rVV10 was typically 35 to 45% narrower than by G₀W₀ in our tests."], "structure": {"cell": {"a": 4.826, "b": 18.212, "c": 4.911, "beta": 118.12}, "sites": [["C", "2a", 0.0824, 0, 0.3153], ["C", "2a", 0.0812, 0.1392, 0.3671], ["C", "2a", 0.1251, 0.8615, 0.3388], ["C", "2a", 0.2455, 0.2104, 0.3669], ["C", "2a", 0.2545, 0.0721, 0.3358], ["C", "2a", 0.2836, 0.9332, 0.3357], ["H", "2a", 0.0831, 0.1359, 0.5911], ["H", "2a", 0.1306, 0.4986, 0.9085], ["H", "2a", 0.1432, 0.9757, 0.742], ["H", "2a", 0.1258, 0.8563, 0.5619], ["H", "2a", 0.1054, 0.2564, 0.3783], ["H", "2a", 0.2368, 0.3069, 0.978], ["H", "2a", 0.2633, 0.8162, 0.318], ["H", "2a", 0.2798, 0.6175, 0.0577], ["H", "2a", 0.2777, 0.0772, 0.1247], ["H", "2a", 0.2918, 0.5457, 0.4478], ["H", "2a", 0.462, 0.1927, 0.1171], ["H", "2a", 0.4761, 0.2121, 0.5723], ["H", "2a", 0.5052, 0.9356, 0.5527], ["H", "2a", 0.53, 0.9067, 0.116], ["O", "2a", 0.0192, 0.4953, 0.4576], ["O", "2a", 0.1874, 0.3585, 0.9086], ["O", "2a", 0.24, 0.6403, 0.861], ["O", "2a", 0.2758, 0.2201, 0.0939], ["O", "2a", 0.348, 0.9376, 0.082], ["O", "2a", 0.4423, 0.5733, 0.4027]], "relaxed_in": "r²SCAN+rVV10", "starting_structure": "a measured one from the Crystallography Open Database"}, "values": {"filled_shells": {"C 2p": {"electrons_per_atom": 2.6, "centre_eV": -5.1, "lower_mark_eV": -8.4, "upper_mark_eV": -1.2}, "H 1s": {"electrons_per_atom": 0.6, "centre_eV": -5.36, "lower_mark_eV": -9.5, "upper_mark_eV": -1.4}, "O 2p": {"electrons_per_atom": 4.8, "centre_eV": -3.64, "lower_mark_eV": -8.3, "upper_mark_eV": -0.6}}, "shares_within_0.3_eV_of_the_valence_band_top_percent": {"O 2p": 64, "C 2p": 27, "H 1s": 7, "the rest": 3}, "shares_within_0.3_eV_of_the_conduction_band_bottom_percent": {"H 1s": 43, "C 2p": 21, "O 2p": 2, "the rest": 34}, "shares_of_the_highest_filled_state_percent": {"O 2p": 62, "C 2p": 28, "H 1s": 7, "the rest": 3}, "shares_of_the_lowest_empty_state_percent": {"H 1s": 45, "C 2p": 22, "O 2p": 2, "the rest": 32}}, "ground_state": {"method": "r²SCAN+rVV10", "program": "our DFT code", "energy_above_hull_meV_per_atom": 179, "magnetic_order": "none"}, "run_times": {"this_property": ["Our DFT code, r²SCAN+rVV10 single point with density of states (52 atoms, 108 k-points, 507-point k-mesh for the density of states): 3.2 min on 16 vCPUs (Intel Xeon)."]}}